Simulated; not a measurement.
{"reaction": "[Hf(NMe2)4]2 → 2 Hf(NMe2)4", "what": "Splitting the dimer of tetrakis(dimethylamido)hafnium (TDMAH), in the gas", "ligands": {"NMe2": "dimethylamido"}, "about": "Each species is calculated as one uncharged molecule in vacuum, in its lowest form found, whatever its form in a real solid, liquid or vapour. Molecules are chosen to fill series, and some have never been made.", "series": ["Splitting the dimer of M(NMe2)4, in the gas", "Splitting the dimer of HfZ4, in the gas"], "method": {"program": "The DFT code, in Gaussian basis sets, with all electrons and scalar relativity (X2C).", "structures": "Shapes, conformers and spins were searched with the learned potential OrbMol-v2. The lowest few of each spin were then relaxed in PBE0-D3(BJ), which also gave the harmonic vibrations. That used x2c-TZVPPall on C and H, and the energies' basis on other atoms.", "energies": "Single points on those structures, each with a search for lower electronic states, in x2c-TZVPPall (quadruple zeta from K on) with added diffuse functions, and with no counterpoise correction. Open shells are unrestricted, and so is a singlet where that lowers it. Each species has the spin that is lowest in ωB97M-V, which is the main method. ωB97M(2) is a double hybrid.", "thermal_terms": "An ideal gas at 1 bar, of rigid rotors with PBE0-D3(BJ)'s unscaled harmonic vibrations. The entropy of modes under about 100 cm⁻¹ is damped by Grimme's formula. Only one conformer counts, so entropies and free energies of floppy molecules are rough. All the methods share these terms, and the spin–orbit shift.", "charges_and_bond_orders": "Intrinsic charges and spin populations come from the DFT code's own form of intrinsic atomic orbitals, and bond orders are Wiberg–Mayer indices in similar orbitals.", "spin_orbit_coupling": "Its shift is that of self-consistent two-component PBE0, in a triple-zeta basis with spin–orbit core potentials on heavy atoms. A light degenerate radical has its first-order lowering instead, and a free F, Cl or Br atom has its hydride's shift plus that lowering (an atom's from the DFT code's built-in PBE atom)."}, "check_against_measurements": "This reaction counts as unchecked, as the check had too few cases like it. On 20 measured enthalpies of splitting dimers (halides of Li, Na, K, Al, Ga, In, Sn and Fe, and Al2Me6), ωB97M-V is off by a mean of 5 kJ/mol (3.1%), and passes the marks that were set beforehand.", "check_of_the_search": "Of 139 random reactions that were searched again, with 2.5 times the effort and other random starts, 0 of 263 species and 2 of 32 saddles came out over 4 kJ/mol lower. The largest fall in a barrier was 41 kJ/mol (13%). The reaction enthalpies moved by a mean of 0.1 kJ/mol (0.04%). That leaves out 1 whose repeat hadn't ended.", "products_less_reactants": {"enthalpy_at_298_K_kJ_per_mol": {"ωB97M-V": 76.5, "PBE0-D3(BJ)": 53.2, "r²SCAN-D4": 50.0, "ωB97M(2)": 80.8}, "agreement": "The 4 values agree on its sign. They span 31 kJ/mol, or 40% of ωB97M-V's.", "its_parts_kJ_per_mol": {"ωB97M-V electronic energy": 87.2, "spin–orbit shift": -0.4, "PBE0-D3(BJ) zero-point energy": -17.6, "heating to 298 K": 7.3}, "PBE0-D3(BJ)_entropy_at_298_K_J_per_mol_K": 284, "ωB97M-V_Gibbs_energy_at_1_bar_kJ_per_mol": {"298 K": -8, "500 K": -61, "700 K": -111}, "D3(BJ)_dispersion's_part_of_PBE0's_value_kJ_per_mol": 82.2}, "ceilings_on_the_rate": {"method": "A rough ceiling, as no path was searched: the equilibrium constant, times the rate at which the two products would rejoin if every collision of hard spheres 5 Å across did so, and at most kT/h. A barrier to rejoining, a change of spin or the need to line up makes the real rate lower, perhaps by powers of ten. It's the forward rate alone, in the high-pressure limit, so a small molecule at a reactor's pressure can be far slower, and a surface far faster. The rates aren't checked against measurements, and an error of 10 kJ/mol changes one 8-fold at 300 °C. The methods share their entropies, whose error can be tenfold too, and isn't in the spread.", "200 °C": "In every method it's at the cap that kT/h sets, 10^13.0 per s, so the energies don't limit it.", "300 °C": "In every method it's at the cap that kT/h sets, 10^13.1 per s, so the energies don't limit it.", "400 °C": "In every method it's at the cap that kT/h sets, 10^13.1 per s, so the energies don't limit it."}, "species": [{"species": "[Hf(NMe2)4]2", "name": "tetrakis(dimethylamido)hafnium dimer", "formula": "C16H48Hf2N8", "spin": "singlet", "starts_relaxed": {"by the learned potential": 88, "by DFT, until clearly higher": 2}, "in_PBE0-D3(BJ)": {"bonds_to_the_centre": [{"ligand": "NMe2", "count": 2, "binds": "bridging", "distances_Å": {"Hf–N": [2.209, 2.407]}, "sum_of_those_bonds'_orders": 0.91, "ligand's_intrinsic_charge_e": -0.33}, {"ligand": "NMe2", "count": 4, "distances_Å": {"Hf–N": 2.05}, "bond_order": 0.96, "relaxed_force_constant_N_per_m": 273, "ligand's_intrinsic_charge_e": -0.33}, {"ligand": "NMe2", "count": 2, "distances_Å": {"Hf–N": 2.071}, "bond_order": 0.88, "relaxed_force_constant_N_per_m": 257, "ligand's_intrinsic_charge_e": -0.37}], "angles_degrees": {"N–Hf–N": [74, 90, 92, 93, 96, 113, 120, 125, 166]}, "distance_between_the_centres_Å": 3.561, "bond_order_between_the_centres": 0.0, "centre's_charge_e": {"intrinsic": 1.37, "Bader": 2.49}, "dipole_moment_D": 1.18, "highest_filled_level_eV": -5.37, "orbital_gap_eV": 4.97, "zero_point_energy_kJ_per_mol": 1720.8, "entropy_at_298_K_J_per_mol_K": 980, "strongest_harmonic_infrared_bands_[cm⁻¹,km/mol]": [[989, 566], [2956, 961], [2966, 560], [2985, 323], [2997, 364]], "atoms_Å": "Hf 0.000 0.000 0.000; C -2.551 1.086 0.332; N -2.044 -0.198 0.814; C -2.414 -0.272 2.222; H -3.643 1.080 0.230; H -2.152 1.345 -0.655; H -2.273 1.898 1.017; H -2.033 -1.172 2.693; H -3.506 -0.273 2.333; H -2.025 0.592 2.773; C 0.016 2.626 -1.817; N 0.570 1.359 -1.424; C 1.814 1.116 -2.120; H -0.247 2.649 -2.886; H 0.729 3.448 -1.652; H -0.885 2.868 -1.249; H 1.671 1.097 -3.211; H 2.246 0.154 -1.835; H 2.561 1.895 -1.905; C 2.722 -1.149 0.573; N 1.363 -1.518 0.238; C 1.260 -2.948 0.125; H 2.817 -0.070 0.701; H 3.429 -1.461 -0.211; H 3.049 -1.624 1.509; H 1.898 -3.343 -0.681; H 1.578 -3.445 1.052; H 0.236 -3.270 -0.072; C 0.998 2.503 1.687; N 0.627 1.115 1.628; C 0.784 0.498 2.921; H 2.036 2.631 2.036; H 0.364 3.074 2.384; H 0.921 2.968 0.705; H 1.826 0.563 3.273; H 0.159 0.971 3.695; H 0.521 -0.563 2.890; Hf -2.831 -2.124 -0.397; C -2.134 -0.410 -2.487; N -1.252 -1.224 -1.652; C -0.368 -1.929 -2.572; H -1.607 0.449 -2.919; H -2.978 0.000 -1.921; H -2.554 -1.005 -3.308; H 0.297 -2.611 -2.051; H 0.254 -1.218 -3.131; H -0.947 -2.509 -3.301; C -5.545 -1.896 0.865; N -4.757 -1.438 -0.256; C -5.562 -0.643 -1.143; H -6.399 -2.511 0.541; H -5.955 -1.054 1.444; H -4.946 -2.497 1.553; H -6.451 -1.195 -1.486; H -5.010 -0.346 -2.036; H -5.932 0.274 -0.657; C -3.149 -4.596 1.296; N -2.332 -3.414 1.121; C -1.297 -3.388 2.120; H -3.920 -4.658 0.525; H -3.649 -4.600 2.277; H -2.547 -5.514 1.237; H -1.710 -3.333 3.139; H -0.679 -4.296 2.079; H -0.622 -2.540 1.988; C -4.398 -3.766 -2.621; N -3.227 -3.589 -1.806; C -2.280 -4.647 -2.052; H -4.876 -4.742 -2.438; H -4.164 -3.731 -3.698; H -5.137 -2.992 -2.413; H -2.713 -5.635 -1.826; H -1.945 -4.681 -3.100; H -1.389 -4.537 -1.427"}}, {"species": "Hf(NMe2)4", "name": "tetrakis(dimethylamido)hafnium (TDMAH)", "formula": "C8H24HfN4", "spin": "singlet", "starts_relaxed": {"by the learned potential": 32, "by DFT, until clearly higher": 2}, "in_PBE0-D3(BJ)": {"bonds_to_the_centre": [{"ligand": "NMe2", "count": 4, "distances_Å": {"Hf–N": 2.037}, "bond_order": 0.95, "relaxed_force_constant_N_per_m": 295, "ligand's_intrinsic_charge_e": -0.35}], "angles_degrees": {"N–Hf–N": [109, 110]}, "centre's_charge_e": {"intrinsic": 1.38, "Bader": 2.45}, "dipole_moment_D": 0.01, "highest_filled_level_eV": -5.77, "orbital_gap_eV": 5.47, "zero_point_energy_kJ_per_mol": 851.6, "entropy_at_298_K_J_per_mol_K": 632, "strongest_harmonic_infrared_bands_[cm⁻¹,km/mol]": [[989, 544], [1214, 177], [1290, 211], [2962, 997], [2994, 418]], "atoms_Å": "Hf 0.000 0.000 0.000; C -2.978 0.730 -0.700; N -1.653 0.371 -1.131; C -1.562 0.243 -2.564; H -3.298 1.694 -1.122; H -3.725 -0.018 -1.006; H -3.022 0.812 0.388; H -2.258 -0.514 -2.956; H -0.553 -0.059 -2.868; H -1.789 1.190 -3.077; C 2.290 -1.946 -0.928; N 0.897 -1.706 -0.658; C 0.079 -2.859 -0.944; H 2.461 -2.215 -1.982; H 2.885 -1.056 -0.715; H 2.688 -2.770 -0.318; H -0.980 -2.644 -0.759; H 0.353 -3.722 -0.319; H 0.166 -3.176 -1.994; C 2.376 1.677 0.791; N 1.301 1.558 -0.163; C 1.300 2.635 -1.117; H 2.343 0.863 1.524; H 2.324 2.622 1.354; H 3.363 1.642 0.306; H 0.472 2.526 -1.822; H 1.192 3.615 -0.628; H 2.233 2.668 -1.699; C -0.897 0.944 2.714; N -0.543 -0.226 1.950; C -0.604 -1.430 2.736; H -0.818 1.850 2.104; H -1.929 0.893 3.092; H -0.238 1.082 3.585; H -0.325 -2.298 2.136; H 0.078 -1.389 3.599; H -1.614 -1.607 3.134"}}], "notes_on_the_results": {"remarks": ["The dimer is bridged by 2 NMe2."]}, "run_times": ["search over shapes, conformers and spins, with the learned potential OrbMol-v2, 2 runs (37 to 74 atoms): 566 to 2,559 s each on 4 vCPUs (AMD EPYC).", "PBE0-D3(BJ) relaxations and vibrations, in the DFT code (74 atoms): 158 s on one H200.", "single points in four functionals, with PBE0's charges and bond orders, in the DFT code (74 atoms): 66 s on one H100.", "PBE0-D3(BJ) relaxations and vibrations, in the DFT code (37 atoms): 608 s on 16 vCPUs (AMD EPYC).", "single points in four functionals, with PBE0's charges and bond orders, in the DFT code (37 atoms): 178 s on 16 vCPUs (AMD EPYC).", "PBE0 single points without and with spin–orbit coupling, in the DFT code (74 atoms): 47 s on 32 vCPUs (AMD EPYC).", "PBE0 single points without and with spin–orbit coupling, in the DFT code (37 atoms): 15 s on 16 vCPUs (AMD EPYC)."]}